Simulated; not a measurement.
{"formula": "Gd3Sn7", "space_group": "Cmmm", "property": "optical response and colour of a metal", "method": {"name": "r²SCAN", "program": "dft", "known_error": "In our tests on 21 metals, its reflectance near 633 nm missed the measured one by 4 percentage points in the median, but by 19 to 28 in copper, TiN and AuAl₂, and in an earlier test by 38 in VN."}, "notes": ["The spectrum is that of independent particles, without local fields or spin–orbit coupling. The free electrons' damping isn't calculated, but taken as 0.1 eV. The transitions between bands are smeared by 0.1 eV, and their lifetimes, which would smooth peaks and dips, are left out.", "A reflectance is a flat surface's at normal incidence, and the colour is that of its mirror reflection in daylight. They and ε are means over polarisations. The film is free-standing and has that mean ε, and the sunlight is AM1.5G. The sphere is far smaller than the wavelength, and a value for a range is a mean over photon energy.", "These are the figures of the magnetic order that is given, and can change much with that order. The plasma energy and colour can be far off if the moments are false. r²SCAN misplaces the f levels of Gd, so the transitions from or to them are unreliable.", "The lowest plasmon is taken as the first energy at which ε₁ rises through zero with an ε₂ under 2, or under 5 if that zero is sharp. The strongest peak of energy loss can lie far higher. Over 8 eV ε₁ often grazes zero, so the plasmon can be many eV wide, and another zero could have counted. Its energy hasn't been tested against measurement.", "The remaining notes are on the crystal's structure and ground state.", "r²SCAN can choose the wrong magnetic order in a metal."], "values": {"unscreened_plasma_energy_of_free_electrons_eV": 3.64, "least_unscreened_plasma_energy_over_polarisations_eV": 2.42, "polarisation_of_plasmon_and_onset": "along a", "lowest_plasmon_eV": 14.52, "interband_onset_eV": null, "reflectance_percent": {"450 nm": 62, "550 nm": 61, "633 nm": 63, "650 nm": 63}, "permittivity_at_633_nm": {"ε1": -6.4, "ε2": 25}, "interband_ε2": {"0.5 eV": 88, "0.75 eV": 65, "1 eV": 47, "1.25 eV": 40, "1.5 eV": 32, "2 eV": 24, "3 eV": 15, "5 eV": 6.9}, "plasmonic_quality_−ε1/ε2_at_633_nm": 0.25, "colour_CIELAB": {"L*": 83, "a*": 1, "b*": -1, "C*": 1}, "sunlight_absorbed_by_an_opaque_piece_percent": 34, "daylight_through_a_10_nm_film_percent": 18, "width_of_hyperbolic_range_eV": 0.0, "absorption_of_a_small_sphere_in_water_um2_per_um3": {"400 to 700 nm": 13, "700 to 1350 nm": 3.8}, "mean_interband_ε2_from_800_to_2500_nm": 51}, "structure": {"cell": {"a": 4.4, "b": 26.92, "c": 4.454}, "sites": [["Gd", "2a", 0, 0, 0], ["Gd", "4j", 0, 0.3128, 0.5], ["Sn", "2c", 0.5, 0, 0.5], ["Sn", "4i", 0, 0.2133, 0], ["Sn", "4i", 0, 0.4039, 0], ["Sn", "4j", 0, 0.0948, 0.5]], "relaxed_in": "r²SCAN", "starting_structure": "a measured one from the Crystallography Open Database"}, "ground_state": {"method": "r²SCAN", "program": "dft", "energy_above_hull_meV_per_atom": 7, "magnetic_order": "antiferromagnetic"}, "notes_on_the_results": {"notes": ["The free electrons' plasma energy is 3.64 eV (4.3 along a, 2.4 along b and 3.9 along c). The plasmon is given for light polarised along a, where the crystal conducts best. With the transitions between bands, the lowest plasmon lies at 14.52 eV, where that polarisation's ε₁ rises through zero and ε₂, with the free electrons' part, is 0.16.", "For light polarised along a, the ε₂ of the transitions between bands is already over 1 at 0.3 eV, the lowest energy that is looked at, so no onset is given. A clear window, in which it stays under 1 just above the plasmon, is looked for only where the plasmon lies under 5 eV.", "At 633 nm, depending on the polarisation, it reflects 62% along a, 62% along b and 64% along c, a contrast of 2 points.", "The absorption of a small sphere of it in water has no strong, clear peak between 0.5 and 5 eV, but rises to 74 μm² per μm³ by 5 eV. The sphere's plasmon needs ε₁ near −3.5 and a small ε₂.", "From 0.50 eV to 1.44 eV, ε₁ is negative for one polarisation and positive for another, and that is the widest of several such stretches. But to count as hyperbolic it has to be larger in size than ε₂ in both, and no such range is 0.05 eV wide. Within that stretch it comes nearest at 1.12 eV, where ε is −21 + 46i along a, 8.3 + 42i along b and −18 + 43i along c."]}, "run_times": {"this_property": ["r²SCAN single point with independent-particle optics (20 atoms, 240 k-points, 217 empty bands, spin-polarised): 7.1 h on 16 vCPUs (AMD EPYC)."]}}